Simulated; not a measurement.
{"formula": "VIrGe", "space_group": "F-43m", "property": "lattice thermal conductivity", "of": {"temperature_K": 300}, "method": {"name": "the phonons' Boltzmann equation with three-phonon, four-phonon and isotope scattering, and wave-like tunnelling between branches, on forces from r²SCAN", "program": "The DFT code, phono3py 4.13 and FourPhonon 1.3, with our own scripts for the force constants", "known_error": "In our test of r²SCAN near 300 K on 44 crystals that are bonded in three dimensions, it lay typically 13% above single crystals' measured values and 50% above polycrystals', and one in ten was off by a factor of 2."}, "notes": ["The conductivity is a mean over directions, for the perfect lattice as it is at 0 K, whether or not that survives to this temperature.", "The force constants were fitted to the forces in 78 randomly displaced supercells, with Born charges found by perturbation theory with r²SCAN.", "The strongest bonds set the cubic forces' share, which says little of a loosely held atom.", "The carriers' medians are weighted by the heat that each mode carries, and that of the free path needn't be the product of the other two. These medians follow whichever modes still carry the heat, so more scattering can raise them.", "Branches are counted from the lowest at each wavevector.", "The phonons' mesh has 4,913 wavevectors, and a listed mode's share of the heat is that of all its equivalent wavevectors together. The modes nearest Γ also stand for the longer waves that the mesh misses, so their shares, and those of the lowest frequencies, depend on the mesh.", "Tunnelling between branches is in the conductivity, and is left out of the shares of the heat and of the medians.", "The grains' walls are taken to scatter every phonon.", "The crystal is taken as perfectly ordered, and any mixing of its elements on one kind of site, as in a solid solution, would usually lower the conductivity, and greatly if their masses differ widely.", "Wavevectors q are in the reciprocal axes of the conventional cell.", "The values leave out spin–orbit coupling.", "The remaining notes are on the crystal's structure and ground state.", "In an intermetallic compound, boride, carbide or silicide of a transition metal, the gap in r²SCAN can be too wide as well as too narrow."], "values": {"conductivity_W_per_m_K": 33, "isotopically_pure_conductivity_W_per_m_K": 34, "conductivity_in_100_nm_grains_W_per_m_K": 15, "frequency_below_which_heat_is_carried_in_100_nm_grains_cm-1": {"50%": 97, "90%": 203}, "percent_of_heat_by_the_lowest_three_branches_in_100_nm_grains": 87, "lattice_thermal_diffusivity_mm2_per_s": 14, "isochoric_heat_capacity_MJ_per_m3_K": 2.34, "heat_carriers": {"median_free_path_nm": 99, "median_speed_km_per_s": 2.5, "median_lifetime_ps": 38, "percent_of_heat_capacity_that_carries_half_the_heat": 1.9}, "frequency_below_which_heat_is_carried_cm-1": {"50%": 72, "90%": 150}, "percent_of_heat_by_frequency_cm-1": {"0 to 20": 10, "20 to 40": 16, "40 to 60": 14, "60 to 80": 16, "80 to 100": 15, "100 to 120": 9, "120 to 140": 7, "140 to 160": 4, "160 to 180": 2, "180 to 200": 1, "over 200": 5}, "percent_of_heat_by_branch": {"1": 28, "2": 29, "3": 37, "4": 2, "5": 0, "6": 0, "7 to 9": 4}, "modes_that_carry_the_most_heat": [{"branch": 3, "at": "q = (1/17, 1/17, 1/17)", "equivalent_wavevectors": 8, "frequency_cm-1": 32, "speed_km_per_s": 5.4, "lifetime_ps": 230, "percent_of_heat": 5.2}, {"branch": 2, "at": "q = (1/17, 1/17, 1/17)", "equivalent_wavevectors": 8, "frequency_cm-1": 14, "speed_km_per_s": 2.5, "lifetime_ps": 740, "percent_of_heat": 3.4}, {"branch": 1, "at": "q = (1/17, 1/17, 1/17)", "equivalent_wavevectors": 8, "frequency_cm-1": 14, "speed_km_per_s": 2.5, "lifetime_ps": 740, "percent_of_heat": 3.4}, {"branch": 3, "at": "q = (2/17, 0, 0)", "equivalent_wavevectors": 6, "frequency_cm-1": 34, "speed_km_per_s": 4.9, "lifetime_ps": 240, "percent_of_heat": 3.1}, {"branch": 3, "at": "q = (3/17, 1/17, 1/17)", "equivalent_wavevectors": 24, "frequency_cm-1": 58, "speed_km_per_s": 5.0, "lifetime_ps": 67, "percent_of_heat": 2.7}, {"branch": 3, "at": "q = (2/17, 2/17, 0)", "equivalent_wavevectors": 12, "frequency_cm-1": 51, "speed_km_per_s": 5.1, "lifetime_ps": 77, "percent_of_heat": 1.8}, {"branch": 2, "at": "q = (2/17, 0, 0)", "equivalent_wavevectors": 6, "frequency_cm-1": 20, "speed_km_per_s": 2.9, "lifetime_ps": 380, "percent_of_heat": 1.7}, {"branch": 1, "at": "q = (2/17, 0, 0)", "equivalent_wavevectors": 6, "frequency_cm-1": 20, "speed_km_per_s": 2.9, "lifetime_ps": 380, "percent_of_heat": 1.7}], "heat_capacity_weighted_anharmonic_linewidth_percent_of_frequency": 0.33, "cubic_forces_at_classical_thermal_displacements_percent_of_harmonic": 13, "four_phonon_percent_of_heat_carrying_phonons_scattering": 3, "tunnelling_percent_of_conductivity": 1}, "structure": {"cell": {"a": 5.797}, "sites": [["V", "4a", 0, 0, 0], ["Ir", "4c", 0.25, 0.25, 0.25], ["Ge", "4b", 0.5, 0.5, 0.5]], "relaxed_in": "r²SCAN", "starting_structure": "a calculated one from the Alexandria database"}, "ground_state": {"method": "r²SCAN", "program": "dft", "energy_above_hull_meV_per_atom": 0, "magnetic_order": "none"}, "notes_on_the_results": {"notes": ["The conductivity would be 4% higher without four-phonon scattering, and 3% lower in the relaxation-time approximation.", "Our own correction for the longest sound waves, which phono3py's mesh samples poorly, gives 9% of the conductivity.", "By the fitted force constants, the lowest optical mode at Γ is 219 cm⁻¹, with 76% of its kinetic energy on Ge and 15% on Ir; and the lowest mode of the waves that double the cell, at L, is 96 cm⁻¹, moving the atoms mostly across the wavevector, with 75% of its kinetic energy on Ir and 20% on Ge. A mode can be low because its atoms are heavy, so these shares needn't show which atom is held most loosely.", "A separate calculation of its harmonic spectrum, by frozen waves, found no imaginary mode at its own wavevectors."]}, "run_times": {"this_property": ["Drawing of randomly displaced supercells: 1 s on 4 vCPUs (Intel Xeon).", "r²SCAN single point, 78 runs: from 13 s (18 atoms, 18 k-points) to 33 s (30 atoms, 18 k-points) on 4 vCPUs (AMD EPYC), summing to 29 min.", "r²SCAN single point, 4 runs (30 atoms): from 17 s (36 k-points) to 22 s (48 k-points) on 16 vCPUs (AMD EPYC), summing to 78 s.", "r²SCAN DFPT permittivity and Born charges with their ground state (3 atoms, 432 k-points, further k-points of its own for the field's response): 19 s on 4 vCPUs (AMD EPYC).", "phono3py and FourPhonon, phonon Boltzmann transport with three-phonon scattering and randomly sampled four-phonon processes, after a fit of force constants to given forces (3 atoms, 4,913 three-phonon q-points): 80 s on 16 vCPUs (Intel Xeon).", "Together these used 2.7 vCPU-hours."]}}